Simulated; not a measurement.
{"formula": "AgTaF6", "space_group": "C2/m", "property": "effective masses", "method": {"name": "r²SCAN without spin–orbit coupling or phonons, as the bare bands' conductivity masses, averaged over each edge's carriers at 300 K", "program": "The DFT code and BoltzTraP2 26.3.1"}, "notes": ["A carrier's mass is the harmonic mean over directions.", "The distance to the next band is the least at one k-point, among the states within 0.1 eV of the edge.", "Spin–orbit coupling on its heavy atoms can change the masses markedly.", "Values are capped at 50 mₑ. A heavier mass is only rough, and the interpolation's noise can make it far too light.", "Coordinates of k are in the reciprocal axes of the conventional cell.", "The remaining notes are on the crystal's structure and ground state.", "r²SCAN puts Cu's and Ag's filled d levels too high, so such a compound's gap is typically 1 to 2 eV too narrow, and can close.", "With spin–orbit coupling a gap in r²SCAN is usually too narrow, so it needn't be nearer the real one than the gap without."], "caution": "Some of these results are doubtful; see the notes after them.", "structure": {"cell": {"a": 8.174, "b": 6.468, "c": 5.407, "beta": 114.67}, "sites": [["Ag", "2a", 0, 0, 0], ["Ta", "2d", 0, 0.5, 0.5], ["F", "4i", 0.2584, 0, 0.4676], ["F", "8j", 0.0656, 0.2925, 0.7753]], "relaxed_in": "r²SCAN", "starting_structure": "a calculated one from the Alexandria database"}, "values": {"electron_mass_mₑ": 5.1, "electron_masses_by_direction_mₑ": {"along b": 3.5, "at 9° from the normal to the bc plane": 6.3, "at 9° from c": 7.1}, "electron_density_of_states_mass_mₑ": 5.4, "effective_density_of_conduction_states_at_300_K_per_cm3": 3.2e+20, "conduction_bottom_at": "Γ", "distance_to_the_next_conduction_band_eV": 0.07, "hole_mass_mₑ": 3.8, "hole_masses_by_direction_mₑ": {"along b": 2.1, "along c": 3.1, "normal to the bc plane": "over 50"}, "hole_density_of_states_mass_mₑ": 7.5, "effective_density_of_valence_states_at_300_K_per_cm3": 5.1e+20, "valence_top_at": "zone-boundary point k = (1, 0, −0.5)", "distance_to_the_next_valence_band_eV": 0.12}, "ground_state": {"method": "r²SCAN", "program": "dft", "energy_above_hull_meV_per_atom": 10, "magnetic_order": "none"}, "notes_on_the_results": {"notes": ["Holes, whose edge lies at the zone-boundary point k = (1, 0, −0.5): 2.15 mₑ along b, 3.08 along c and 270 normal to the bc plane, with a harmonic mean of 3.78. Their density-of-states mass, with all bands and valleys, is 7.48 mₑ. At the edge's own wavevector, the next band lies 0.21 eV lower. Among the states within 0.1 eV of the edge, that vertical distance falls to about 0.12 eV.", "With spin–orbit coupling the conduction bottom is at the zone-boundary point k = (1, 0, 0), so the electrons' masses may differ from these.", "The remaining notes are on the crystal's structure and ground state.", "The crystal lies 10 meV per atom above another structure of this formula, a measured one (COD 1509333) in space group P4_2/mcm."], "on_the_method": {"known_error": "We have no test on bands as narrow as its electrons' and holes', whose masses depend strongly on the functional, and whose real carriers often hop as small polarons."}}, "run_times": {"this_property": ["r²SCAN single point with band energies (8 atoms, 75 k-points, bands at 113 k-points): 13 s on 4 vCPUs (AMD EPYC).", "r²SCAN single point with band energies, 4 runs (8 atoms, 75 k-points): from 7 s (bands at 260 k-points) to 9 s (bands at 320 k-points) on 16 vCPUs (AMD EPYC), summing to 33 s.", "BoltzTraP2, band interpolation and Boltzmann transport (8 atoms, 6 bands, 643 irreducible k-points): 11 s on 4 vCPUs (AMD EPYC).", "Together these used 10 vCPU-minutes."]}}